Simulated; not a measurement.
{"formula": "RbAcW2O8", "space_group": "C2/m", "property": "spin–orbit splittings at the band edges", "method": {"name": "r²SCAN with spin–orbit coupling", "program": "dft", "known_error": "In our tests on 11 semiconductors with no atom heavier than tellurium, r²SCAN's split-off energies were typically 5% under the measured ones (in Carrier and Wei, arXiv:cond-mat/0403409), while its gaps are usually too narrow, and its spin splittings have had only one test against measurement (Sakano et al., arXiv:1205.3005)."}, "notes": ["The bands, and so the gap, were made self-consistent with spin–orbit coupling, with no atom moved.", "The crystal has an inversion, which with time reversal keeps every level twofold, so no band's spins are split.", "Coordinates of k are in the reciprocal axes of the conventional cell.", "The remaining notes are on the crystal's structure and ground state.", "In a wide-gap oxide of Ti, V, Nb, Ta, Mo or W, the gap in r²SCAN is typically 0 to 15% below the measured edge of absorption, by our tests."], "values": {"r²SCAN_gap_without_the_coupling_eV": 4.2, "r²SCAN_gap_with_the_coupling_eV": 4.11, "valence_top_at": "near k = (0, 0.58, 0)", "conduction_bottom_at": "zone-boundary point k = (0.5, 0.5, 0)", "valence_spin_splitting_meV": 0, "valence_spin_splitting_coefficient_α_eV_Å": 0, "conduction_spin_splitting_meV": 0, "conduction_spin_splitting_coefficient_α_eV_Å": 0}, "structure": {"cell": {"a": 10.593, "b": 11.164, "c": 7.784, "beta": 126.54}, "sites": [["Rb", "4i", 0.188, 0, 0.5328], ["Ac", "4g", 0, 0.1995, 0], ["W", "4h", 0, 0.3392, 0.5], ["W", "4i", 0.302, 0, 0.0681], ["O", "4i", 0.0862, 0, 0.9108], ["O", "4i", 0.4873, 0, 0.6555], ["O", "8j", 0.045, 0.2423, 0.3627], ["O", "8j", 0.1705, 0.3774, 0.0527], ["O", "8j", 0.2122, 0.3766, 0.7293]], "relaxed_in": "r²SCAN", "starting_structure": "a guess, made by putting other elements into another crystal's structure, and relaxing or resizing it with learned potentials"}, "ground_state": {"method": "r²SCAN", "program": "dft", "energy_above_hull_meV_per_atom": 0, "magnetic_order": "none"}, "notes_on_the_results": {"notes": ["Without the coupling, neither edge is a threefold level that lies clear of the other bands, so no split-off energy is given."]}, "run_times": {"this_property": ["r²SCAN+SOC single point with band energies (24 atoms, 3×3×3 k-mesh, with a search for the band edges over many further k-points): 7.8 min on 16 vCPUs (AMD EPYC)."]}}